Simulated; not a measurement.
{"property": "XPS core-level shifts at a defect", "host": "α-Al₂O₃", "formula": "Al2O3", "space_group": "R-3c", "defect": "Zr on a site of Al", "symbol": "Zr_Al(+1)", "charge": 1, "series": ["Core-level shifts of the host's atoms around a guest on a site of Al in α-Al₂O₃"], "method": "Every value is calculated by DFT, and not measured, in the plane-wave PAW program VASP 6.6.1. The cell has 190 sites, on a lattice from r²SCAN in our DFT code, with one mean-value k-point, a cutoff of 410 eV and the PAW files Al_GW, O and Zr_sv. The start is the lowest state of this charge in an earlier search of many sites, shapes and spins, in r²SCAN and HSE06. Its relaxation is in the meta-GGA r²SCAN, as a closed shell. That state's bonds, charges and core levels are used to choose at most three atoms, within 5.5 Å of the defect. On that structure, r²SCAN, the screened hybrid HSE06 and the GGA PBEsol give each one's binding energy as the difference of two total energies (ΔSCF), without and with a whole core hole. Its electron leaves the cell, the valence electrons relax, and the atoms and the other core electrons are held. The hole has no spin, and there is no spin–orbit coupling. Such an energy holds a constant of the PAW file, so only its shift is given, from a reference in the same supercell. Our own code aligns each cell with the perfect one by its far atoms' core levels, and takes out the potential of a charged defect's images, as Kumagai and Oba's point charges (Phys. Rev. B 89, 195205) in the crystal's calculated static permittivity. Bader charges are from critic2, with the smooth valence density summed in the whole density's basins, so they can differ from all-electron ones. The warm-ups start from neutral atoms' density, which in a charged cell draws a harmless warning from VASP's mixer (BRMIX).", "definitions": "A positive shift is to a higher binding energy. It's that between two peaks of one sample, with one Fermi level, in the limit of few defects. A defect that moves the Fermi level also moves all the peaks together, which isn't counted. A charged defect's own potential is counted, with no screening by free carriers or by a nearby defect of the other sign. The initial-state part is from the Kohn–Sham core level in the ground state, and the screening part is the rest, which is negative where the electrons screen the hole better than at the reference. The final state is the one that an SCF with a closed shell reached, and there are no satellites, widths or intensities. Few atoms lie beside a dilute defect, so a shift doesn't show that its peak could be seen. A small v is a vacancy.", "lab_check": "This method missed its lab check, whose mark was a mean miss of 25%. On 36 shifts of a host's atom with one or two known bonds changed, r²SCAN's mean miss was 0.63 eV, or 56% of the measured shifts' mean size (59% in HSE06 and 52% in PBEsol). Of the 34 that were measured at 0.3 eV or more, it gave 33 the right sign and 1 almost no shift, but it gave the smaller shift of Si–H in silicon the wrong sign. All are lines of O, C, Si, Ge or As, so no metal's line was checked, and none was measured at a lone defect in a bulk crystal. They are of the same bond at a surface, at an interface or in a film, where its strain, screening and charge differ. Our shift was too large in 13 of the 14 where our defect was charged (mostly O–H), and too small in 15 of the 22 where it was neutral. On 6 shifts between two forms of a guest, mostly in heavily doped or implanted samples, r²SCAN's mean miss was 2.55 eV (89%), with every sign right. Most of that miss is from two shifts in SiO₂ between forms of opposite charge, which it made about 2.5 times too large.", "known_error": "In our tests in r²SCAN, a cell about twice as large moved 35 shifts at 16 charged defects by a mean 0.02 eV (1.5% of their mean size) and at most 0.08, and 12 shifts at 6 neutral ones by a mean 0.04 eV (6%) and at most 0.15, at a deep defect in silicon. A cutoff of 600 eV with harder PAW files for the light elements moved 20 shifts by a mean 0.01 eV (0.7%). Like atoms' core levels in the perfect cells differ by up to 0.04 eV, and mostly by under 0.01, so a shift of under 0.1 eV means little. Searching 61 defects again, with three times the random moves, found a lower state at 7 of their 183 stable charges (4%).", "notes": ["Zr's own line isn't given, as this defect is the reference for Zr's other forms in this crystal.", "In our tests on a few gas molecules, the frozen core of this PAW file for Al put two Al 2p shifts a mean 0.15 eV (12%) off all-electron ΔSCF's in PySCF."], "lines": [{"line": "O 1s", "atom": "O2", "which": "the O whose bonds the defect changes most, or one of several such, which is on or near a site of its own, 2.0 Å from the nearest part of the defect", "neighbours_in_r²SCAN": "3 Al at 1.85 to 2.01 Å and 1 Zr at 1.98 Å", "Bader_charge_in_r²SCAN_e": -1.54, "against": "the line of O in the perfect crystal", "shift_eV": {"r²SCAN": 0.63, "HSE06": 0.67, "PBEsol": 0.62}, "agreement_between_methods": "The three methods agree on the sign. They span 0.05 eV, or 8% of their mean size.", "parts_in_r²SCAN_eV": {"initial_state": 0.91, "screening": -0.28}, "alignment_and_images_included_in_r²SCAN_eV": 0.43, "reference_sites_in_r²SCAN": [{"neighbours": "4 Al at 1.86 to 1.97 Å", "Bader_charge_e": -1.67}]}, {"line": "Al 2p", "atom": "Al10", "which": "of the Al at and around the defect, the one with the largest initial-state shift, which is on or near a site of its own, 2.9 Å from the nearest part of the defect", "neighbours_in_r²SCAN": "6 O at 1.81 to 2.01 Å", "Bader_charge_in_r²SCAN_e": 2.51, "against": "the line of Al in the perfect crystal", "shift_eV": {"r²SCAN": 0.48, "HSE06": 0.49, "PBEsol": 0.47}, "agreement_between_methods": "The three methods agree on the sign. They span 0.02 eV, or 4% of their mean size.", "parts_in_r²SCAN_eV": {"initial_state": 0.51, "screening": -0.03}, "alignment_and_images_included_in_r²SCAN_eV": 0.42, "reference_sites_in_r²SCAN": [{"neighbours": "6 O at 1.86 to 1.97 Å", "Bader_charge_e": 2.51}]}], "structure_in_r²SCAN": {"shape": "One Zr lies on a 6-fold site of Al, with 6 O at 1.98 to 2.15 Å.", "largest_force_eV_per_Å": 0.03, "triplet_above_the_closed_shell_at_this_structure_and_k_point_eV": 6.18, "nearest_and_most_shifted_atoms": {"columns": "atom, x, y and z (Å from the defect's middle), Bader charge (e), and initial-state shift (eV; Al 2p and O 1s) from its own site in the perfect crystal, or for one of the defect's own atoms from its reference", "rows": ["Zr1 0.000 0.000 0.000 +2.63 –", "O2 -0.836 1.647 0.710 -1.54 +0.91", "O3 -1.008 -1.548 0.709 -1.54 +0.91", "O4 1.845 -0.100 0.709 -1.54 +0.91", "O5 -1.507 -0.042 -1.532 -1.59 +0.66", "O6 0.717 1.326 -1.532 -1.59 +0.66", "O7 0.790 -1.284 -1.532 -1.59 +0.66", "Al8 0.000 0.000 -2.866 +2.51 +0.51", "Al9 -2.461 -1.428 -0.673 +2.51 +0.51", "Al10 -0.006 2.846 -0.673 +2.51 +0.51", "Al11 2.468 -1.418 -0.673 +2.51 +0.51", "O12 -3.093 -0.117 0.670 -1.67 +0.49", "O13 1.445 2.738 0.670 -1.67 +0.49", "O14 1.649 -2.620 0.670 -1.67 +0.49", "Al15 -2.458 1.402 1.565 +2.51 +0.39", "Al16 2.443 1.428 1.565 +2.51 +0.39"]}, "primitive_cell_Å": ["-4.7596 0.0000 0.0000", "2.3798 -4.1219 0.0000", "-2.3798 1.3740 4.3321"], "supercell_matrix": [[-2, -3, -1], [0, 2, -1], [3, 0, -1]], "nearest_image_Å": 12.7}, "run_times": ["r²SCAN relaxation in VASP, with core levels and a triplet's single point (190 atoms): 839 s on 16 vCPUs (AMD EPYC).", "r²SCAN relaxation of the perfect cell in VASP, with core levels and Bader charges (190 atoms): 284 s on 16 vCPUs (AMD EPYC).", "r²SCAN single point in VASP, and its Bader charges in critic2, 2 runs (190 atoms): 164 to 226 s each on 16 vCPUs (AMD EPYC, Intel Xeon).", "r²SCAN single points without a core hole and with each, in VASP, from a semilocal warm-up, 3 runs (190 atoms): 305 to 735 s each on 16 vCPUs (AMD EPYC).", "HSE06 single point without a core hole, in VASP, from a semilocal warm-up, 2 runs (190 atoms): 919 to 979 s each on 16 vCPUs (AMD EPYC).", "HSE06 single point with a core hole, in VASP, from a semilocal warm-up, 4 runs (190 atoms): 759 to 1,133 s each on 16 vCPUs (AMD EPYC, Intel Xeon).", "PBEsol single points without a core hole and with each, in VASP, from a semilocal warm-up, 3 runs (190 atoms): 177 to 276 s each on 16 vCPUs (AMD EPYC).", "PBEsol single point without a core hole, in VASP, from a semilocal warm-up (190 atoms): 63 s on 16 vCPUs (Intel Xeon)."]}